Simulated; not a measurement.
{"material": "amorphous SiO₂/largely crystalline HfO₂ with an oxide layer of Be, at 10.9×10¹⁴ cations/cm²", "family": "thinner and thicker dipole layers between amorphous silica and largely crystalline hafnia", "design": {"dopant": "Be", "codopant": null, "share": 50, "cations": 12}, "added_cations_1e14_per_cm2": {"Be": 10.88}, "method": "Learned potentials made this structure. NEP89 quenched the two films, and PET-MAD relaxed them, and then, with every mass set to 25 u, melted the middle of the stack at 5000 K, held it at 3200 K for 4.5 ps, cooled it to 1400 K in 9 ps and then to 100 K, and relaxed it. r²SCAN at 500 eV (PAW, Γ point, dipole correction) then relaxed it for up to 12 steps, towards 0.12 eV/Å. Atoms tagged 0 stayed where the potentials put them, and those tagged 2 moved as one body. The undoped stacks' and crystalline oxides' values were calculated beforehand in the DFT code, with the same PAW files. A threshold shift is the vacuum step of a blank, which is the same stack with a layer of HfO₂, less this stack's. The blank's layer has as many cations as this one. What HSE06 adds to the blank is taken from a blank with eight. No cell was tested for whether bonds still join the silica to the hafnia.", "check_against_measurements": "At this dose the method failed its check. With La, Al and Y, mean shifts from the blank were 0.37 V off, where predicting no shift gives 0.29, though the three came out in the measured order. From the stack with no layer, which wasn't the check's zero, they were 0.20 V off. The measured values were interpolated or scaled from other doses, and the other elements and quantities are unchecked at this one. No measured shift was compared for Be.", "limits": "There is no silicon channel, gate metal or fixed charge, and the layer was put at the interface by hand. The potentials have no explicit long-range electrostatics. PET-MAD's energies favour large dipoles more than r²SCAN's do, so it probably exaggerates differences between layers. The slab's free faces can set its gap. The melt's height is fixed by an assumed volume for each oxide, which the added thickness mostly repeats.", "note": "This is one small glass. Its step scatters from glass to glass by 0.6 to 1.2 V, depending on the layer, so only the mean of many is a prediction. A state's shares are as the DFT code divides it among the atoms, and another division would give other shares.", "zero_of_the_shifts": "The blank only adds HfO₂ to HfO₂, which should shift nothing, yet its vacuum step lies 0.41 ± 0.05 V from that of the stack with no layer, for an unknown cause. So the zero of these shifts is unsure by about that much, and those from the blank were mostly more negative than the measured ones. This layer's mean shift is negative from the blank and positive from the stack with no layer, so the calculation doesn't show which way it moves a threshold.", "threshold_shift_of_all_cells_V": {"mean": -0.054, "standard_error": 0.084, "cells": 128, "mean_from_the_stack_with_no_layer": 0.356}, "r2SCAN": {"vacuum_step_hafnia_less_silica_eV": -4.218, "slab_gap_eV": 1.982, "highest_filled_state_shares": {"O": 0.94, "Si": 0.04, "Hf": 0.0, "Be": 0.02}, "lowest_empty_state_shares": {"O": 0.39, "Si": 0.0, "Hf": 0.6, "Be": 0.0}, "threshold_shift_V": 2.424, "largest_force_left_eV_per_angstrom": 0.117, "dopants": {"Be": {"effective_coordination_number": 3.08, "oxygen_bond_angstrom": 1.563, "share_of_its_oxygens_on_Si": 0.55, "share_of_its_oxygens_on_Hf": 0.45}}, "Si_O_Si_bridges": 39, "oxygens_on_one_Si": 18, "O_O_bonds": 0}, "structure_from_the_learned_potentials": {"cell_angstrom": [10.5, 10.5, 29.0], "elements": "O O O O O O O O O O Si O O Si O Si O Si Si Si O O Si O Si Si O O O O O O O O O Si Si Si Si O O O O Si Si Si Si O O O O O O Si O Si Si Si O Si Si O O O Si O O O O O O O O O Hf O O Hf O O O O Hf Hf O Hf Hf O O O O O O O Hf Hf Hf O O O Hf O O O O Hf O O O O O Hf Hf O O O O Hf O O O Hf Hf O O Hf Hf O O O Hf O Hf O O Hf Hf O Hf O Hf O O O Be O Be O Be Be O Be O O Be Be Be O Be Be O O O Be O O O Be", "tags": "111111010110011001101100110001111110100000001100101011010100010101000000212212122222111121121111122112211112221212222211212122112222211111212211111111111111111111111111", "positions_angstrom": [[0.169, 6.659, 13.82], [5.987, 6.708, 16.033], [10.026, 10.36, 11.339], [1.608, 0.376, 9.843], [1.487, 5.549, 10.47], [9.744, 4.277, 11.029], [4.453, 9.65, 7.14], [0.783, 2.177, 11.63], [8.537, 1.467, 6.691], [9.799, 6.841, 11.21], [1.029, 9.08, 16.658], [7.376, 3.233, 5.378], [0.946, 4.693, 7.38], [4.332, 0.763, 11.986], [4.01, 9.726, 12.46], [6.876, 3.673, 9.302], [5.668, 2.308, 6.903], [5.364, 8.781, 12.439], [1.829, 1.859, 10.486], [7.638, 4.477, 6.419], [7.195, 4.578, 10.554], [7.024, 2.079, 9.682], [7.037, 1.801, 6.164], [3.736, 7.984, 9.199], [3.615, 4.724, 14.144], [0.078, 10.326, 9.83], [4.227, 7.091, 6.792], [0.634, 2.072, 6.972], [2.06, 8.692, 7.274], [0.833, 9.091, 13.139], [3.554, 3.572, 15.323], [3.264, 1.711, 11.26], [0.702, 1.058, 13.976], [5.403, 5.043, 14.054], [8.505, 8.046, 13.086], [10.15, 5.696, 7.404], [7.949, 9.359, 13.794], [1.544, 3.213, 7.71], [5.978, 0.838, 9.551], [6.539, 0.26, 5.787], [0.088, 8.867, 9.106], [5.784, 6.479, 8.769], [7.687, 3.846, 7.917], [4.573, 2.698, 8.029], [5.074, 6.583, 14.722], [4.81, 7.03, 9.994], [0.469, 8.68, 7.524], [9.09, 5.178, 6.279], [4.087, 5.941, 10.872], [5.279, 3.87, 8.944], [6.572, 9.704, 13.034], [10.352, 9.984, 6.748], [9.449, 2.191, 15.86], [10.498, 10.398, 12.909], [9.738, 0.863, 8.878], [9.455, 6.796, 12.791], [5.798, 6.813, 7.162], [10.416, 5.619, 10.318], [4.536, 1.378, 8.985], [9.944, 0.983, 7.278], [3.575, 8.362, 7.61], [7.798, 9.125, 15.367], [6.461, 5.6, 6.333], [3.509, 6.169, 14.946], [6.073, 9.755, 7.003], [5.613, 0.405, 11.036], [9.519, 5.755, 8.897], [6.605, 8.215, 6.851], [3.15, 3.108, 7.369], [6.627, 10.364, 8.419], [1.504, 2.949, 9.297], [10.481, 7.232, 7.007], [4.628, 1.286, 21.804], [9.007, 0.102, 13.612], [1.126, 8.007, 23.194], [1.123, 9.261, 21.611], [2.806, 0.957, 15.944], [6.375, 5.423, 22.093], [2.972, 5.137, 19.978], [1.128, 6.536, 21.806], [6.374, 4.048, 23.564], [8.122, 9.263, 21.611], [9.875, 5.424, 22.094], [4.628, 2.756, 23.195], [1.107, 2.198, 17.896], [1.078, 3.702, 19.462], [9.718, 1.381, 17.694], [1.14, 5.479, 18.342], [8.125, 6.539, 21.804], [8.234, 5.144, 17.948], [2.87, 2.637, 19.625], [1.129, 4.01, 21.614], [6.489, 10.253, 19.895], [2.695, 10.408, 20.007], [9.74, 6.46, 18.506], [1.069, 8.994, 19.549], [2.853, 1.133, 18.134], [2.877, 1.608, 23.621], [2.875, 4.049, 23.572], [9.896, 7.816, 20.012], [8.034, 3.778, 19.467], [9.871, 1.609, 23.621], [2.878, 6.86, 23.622], [0.202, 8.121, 17.687], [7.879, 2.535, 17.685], [4.617, 1.645, 15.255], [5.883, 3.19, 15.806], [6.375, 9.3, 23.569], [8.126, 1.291, 21.795], [4.626, 6.538, 21.802], [9.949, 10.403, 19.596], [9.873, 0.173, 22.094], [4.59, 3.811, 19.486], [6.374, 6.857, 23.621], [9.876, 6.859, 23.62], [4.632, 9.262, 21.609], [4.623, 4.011, 21.613], [2.875, 0.174, 22.094], [4.578, 10.415, 18.219], [6.11, 0.588, 16.192], [1.125, 1.286, 21.811], [4.338, 8.992, 19.57], [4.627, 8.007, 23.193], [8.458, 5.454, 12.901], [2.876, 9.3, 23.563], [8.126, 2.757, 23.19], [6.252, 1.116, 18.233], [6.271, 2.581, 19.664], [8.126, 4.015, 21.608], [6.38, 1.606, 23.618], [8.125, 8.008, 23.195], [9.874, 4.051, 23.565], [6.378, 0.171, 22.093], [2.667, 7.693, 19.437], [2.018, 9.71, 17.824], [6.411, 6.26, 17.92], [8.268, 9.183, 19.467], [6.376, 5.15, 19.888], [1.126, 2.759, 23.198], [9.786, 5.084, 20.013], [2.876, 5.421, 22.098], [9.871, 9.3, 23.566], [8.015, 10.442, 17.763], [4.828, 4.876, 17.756], [1.386, 0.688, 15.305], [5.202, 7.705, 13.639], [8.316, 4.788, 11.458], [4.48, 2.382, 17.661], [8.21, 3.106, 16.173], [6.477, 4.248, 14.895], [1.645, 8.336, 15.447], [2.771, 5.358, 11.333], [5.484, 7.629, 18.934], [9.639, 3.156, 13.411], [8.835, 4.343, 13.909], [0.999, 7.926, 14.096], [7.314, 10.115, 16.299], [9.761, 2.646, 19.419], [10.307, 3.213, 12.005], [4.637, 3.777, 16.64], [4.759, 1.558, 13.353], [7.975, 4.261, 15.174], [2.865, 4.607, 12.781], [2.356, 6.206, 19.077], [8.009, 7.629, 18.265], [0.262, 0.0, 16.331], [5.637, 8.03, 11.038], [9.96, 2.01, 14.366]]}, "structure_after_r2SCAN": {"cell_angstrom": [10.5, 10.5, 29.0], "elements": "O O O O O O O O O O Si O O Si O Si O Si Si Si O O Si O Si Si O O O O O O O O O Si Si Si Si O O O O Si Si Si Si O O O O O O Si O Si Si Si O Si Si O O O Si O O O O O O O O O Hf O O Hf O O O O Hf Hf O Hf Hf O O O O O O O Hf Hf Hf O O O Hf O O O O Hf O O O O O Hf Hf O O O O Hf O O O Hf Hf O O Hf Hf O O O Hf O Hf O O Hf Hf O Hf O Hf O O O Be O Be O Be Be O Be O O Be Be Be O Be Be O O O Be O O O Be", "tags": "111111010110011001101100110001111110100000001100101011010100010101000000212212122222111121121111122112211112221212222211212122112222211111212211111111111111111111111111", "positions_angstrom": [[-0.24, 6.498, 13.946], [5.298, 6.688, 16.031], [9.843, 10.304, 11.293], [1.535, 0.374, 9.972], [1.336, 5.628, 10.464], [9.638, 4.243, 11.079], [4.453, 9.65, 7.14], [0.693, 2.208, 11.68], [8.537, 1.467, 6.691], [9.556, 6.752, 11.294], [0.354, 8.872, 16.623], [7.376, 3.233, 5.378], [0.946, 4.693, 7.38], [4.198, 0.691, 11.847], [3.7, 9.662, 12.175], [6.876, 3.673, 9.302], [5.668, 2.308, 6.903], [4.93, 8.602, 12.42], [1.733, 1.898, 10.526], [7.638, 4.477, 6.419], [7.114, 4.616, 10.539], [7.019, 2.081, 9.72], [7.037, 1.801, 6.164], [3.736, 7.984, 9.199], [3.133, 4.52, 14.077], [0.028, 10.312, 9.827], [4.227, 7.091, 6.792], [0.634, 2.072, 6.972], [2.06, 8.692, 7.274], [0.379, 8.934, 13.257], [3.11, 3.314, 15.208], [3.213, 1.778, 11.218], [0.151, 0.927, 13.931], [4.88, 4.942, 14.066], [8.147, 7.92, 13.098], [10.15, 5.696, 7.404], [7.543, 9.211, 13.788], [1.544, 3.213, 7.71], [5.978, 0.838, 9.551], [6.539, 0.26, 5.787], [0.088, 8.867, 9.106], [5.784, 6.479, 8.769], [7.687, 3.846, 7.917], [4.573, 2.698, 8.029], [4.427, 6.47, 14.702], [4.723, 6.914, 9.953], [0.469, 8.68, 7.524], [9.09, 5.178, 6.279], [3.948, 5.791, 10.749], [5.279, 3.87, 8.944], [6.077, 9.454, 13.198], [10.352, 9.984, 6.748], [8.487, 1.778, 15.675], [10.1, 10.236, 12.87], [9.738, 0.863, 8.878], [9.116, 6.664, 12.844], [5.798, 6.813, 7.162], [10.274, 5.607, 10.357], [4.536, 1.378, 8.985], [9.944, 0.983, 7.278], [3.575, 8.362, 7.61], [7.499, 9.04, 15.377], [6.461, 5.6, 6.333], [2.903, 5.918, 14.937], [6.073, 9.755, 7.003], [5.582, 0.385, 11.047], [9.519, 5.755, 8.897], [6.605, 8.215, 6.851], [3.15, 3.108, 7.369], [6.627, 10.364, 8.419], [1.504, 2.949, 9.297], [10.481, 7.232, 7.007], [3.877, 0.958, 21.755], [8.527, 0.001, 13.452], [0.374, 7.679, 23.144], [0.372, 8.932, 21.561], [2.209, 0.727, 15.869], [5.623, 5.094, 22.044], [2.252, 4.863, 19.912], [0.377, 6.207, 21.757], [5.623, 3.719, 23.514], [7.37, 8.934, 21.562], [9.124, 5.096, 22.044], [3.876, 2.427, 23.146], [0.382, 1.991, 17.756], [0.345, 3.428, 19.359], [8.979, 1.178, 17.496], [0.402, 5.236, 18.298], [7.374, 6.21, 21.754], [7.488, 4.911, 17.907], [2.162, 2.383, 19.491], [0.377, 3.681, 21.564], [5.759, 9.949, 19.856], [1.958, 10.129, 19.989], [9.016, 6.212, 18.438], [0.323, 8.766, 19.504], [2.161, 0.915, 17.998], [2.126, 1.279, 23.572], [2.124, 3.72, 23.523], [9.178, 7.523, 19.956], [7.306, 3.511, 19.389], [9.119, 1.281, 23.572], [2.126, 6.531, 23.572], [-0.552, 7.945, 17.627], [7.123, 2.286, 17.644], [4.066, 1.364, 15.171], [5.45, 2.905, 15.703], [5.624, 8.971, 23.52], [7.374, 0.962, 21.746], [3.874, 6.209, 21.753], [9.215, 10.128, 19.698], [9.122, -0.155, 22.045], [3.897, 3.557, 19.399], [5.623, 6.528, 23.571], [9.124, 6.53, 23.57], [3.88, 8.934, 21.559], [3.871, 3.682, 21.563], [2.124, -0.155, 22.044], [3.843, 10.183, 18.2], [5.47, 0.26, 16.183], [0.373, 0.957, 21.761], [3.568, 8.725, 19.511], [3.876, 7.678, 23.144], [8.15, 5.321, 12.924], [2.124, 8.972, 23.513], [7.374, 2.429, 23.14], [5.556, 0.822, 18.218], [5.533, 2.295, 19.643], [7.374, 3.686, 21.558], [5.629, 1.278, 23.569], [7.373, 7.679, 23.145], [9.122, 3.722, 23.516], [5.626, -0.158, 22.044], [1.9, 7.428, 19.391], [1.284, 9.521, 17.823], [5.696, 6.054, 17.862], [7.564, 8.92, 19.443], [5.633, 4.869, 19.856], [0.374, 2.43, 23.148], [9.036, 4.809, 19.954], [2.125, 5.092, 22.049], [9.119, 8.972, 23.517], [7.37, 10.201, 17.772], [4.229, 4.586, 17.646], [0.791, 0.497, 15.233], [4.424, 7.592, 13.603], [8.202, 4.722, 11.467], [3.866, 2.126, 17.546], [7.236, 2.777, 16.0], [5.943, 4.055, 14.755], [1.183, 8.131, 15.543], [2.611, 5.293, 11.23], [4.71, 7.334, 18.928], [9.115, 2.913, 13.301], [8.357, 4.114, 13.856], [0.591, 7.746, 14.17], [6.739, 9.881, 16.274], [9.039, 2.389, 19.299], [10.072, 3.097, 12.031], [4.134, 3.472, 16.546], [4.501, 1.318, 13.347], [7.416, 4.05, 15.068], [2.541, 4.473, 12.646], [1.618, 5.948, 19.036], [7.274, 7.392, 18.237], [-0.364, -0.202, 16.223], [5.474, 7.836, 11.129], [9.154, 1.626, 14.172]]}, "run_times": ["melt and quench of 2 cells with the learned potential PET-MAD, 64 runs (168 atoms): 2,757 to 4,748 s each on 4 vCPUs (AMD EPYC, Intel Xeon).", "r²SCAN relaxation, 128 runs (168 atoms): 110 to 756 s each on 16 vCPUs (AMD EPYC, Intel Xeon).", "HSE06 single point, 4 runs (168 atoms): 396 to 638 s each on 16 vCPUs (AMD EPYC, Intel Xeon)."]}